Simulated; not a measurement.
{"formula": "KAlPH", "space_group": "P6_3mc", "property": "relaxed structure and formation energy", "method": {"name": "r²SCAN", "program": "dft", "known_error": "On compounds other than oxides and halides in our tests, it missed measured formation enthalpies by 0.06 eV per atom and volumes by 1.6% on average. Its competing phases and elements may have used any of our builds. Put on one zero, their energies agreed within 0.13 meV per atom in nine of ten, but about one magnetic run in fifty ended in another state."}, "notes": ["A learned potential took the relaxation's first steps, and DFT finished it. No distortion of lower symmetry was looked for, except any that an order of spins or orbitals brings, so the crystal may be unstable against one.", "The hull is built from a list of measured and predicted phases of these elements, in the same method. Most of those were relaxed by a learned potential and then loosely by DFT, which in a few left the potential's cell as it was.", "The formation energy leaves out zero-point energy, which matters with so much hydrogen.", "The formation energy is relative to bcc K, fcc Al, black P (measured enthalpies usually start from red P or else from white P, which lies higher) and H₂ molecules.", "Our list of phases has no other structure of this formula, so none was compared.", "The gap in r²SCAN is typically 20 to 30% too narrow, by our tests."], "structure": {"cell": {"a": 3.94, "c": 12.064}, "sites": [["K", "2b", "1/3", "2/3", 0], ["Al", "2a", 0, 0, 0.2409], ["P", "2b", "1/3", "2/3", 0.3012], ["H", "2a", 0, 0, 0.1032]], "relaxed_in": "r²SCAN", "before_relaxation": {"source": "a guess, made by putting other elements into another crystal's structure, and relaxing or resizing it with learned potentials", "space_group": "P6_3mc", "cell": {"a": 3.939, "c": 12.044}, "sites": [["K", "2b", "1/3", "2/3", 0], ["Al", "2a", 0, 0, 0.2396], ["P", "2b", "1/3", "2/3", 0.3], ["H", "2a", 0, 0, 0.1017]]}}, "values": {"formation_energy_eV_per_atom": -0.629, "energy_above_hull_meV_per_atom": 0, "cohesive_energy_eV_per_atom": 3.17, "band_gap_eV": 2.67, "gap_is_direct": false, "least_direct_gap_eV": 3.16, "density_g_per_cm3": 2.01, "volume_Å3_per_atom": 20.28, "magnetic_order": "none", "dimensions_of_bonding": 3, "is_polar": true, "nearest_neighbours_Å": {"Al–H": 1.66, "Al–P": 2.39, "K–H": 2.59}, "neighbours": {"K": "3 H at 2.59 Å and 3 P at 3.31 Å [1 more P at 3.63 Å]", "Al": "1 H at 1.66 Å and 3 P at 2.39 Å [AlHP₃ tetrahedron]", "P": "3 Al at 2.39 Å and 3 K at 3.31 Å", "H": "1 Al at 1.66 Å and 3 K at 2.59 Å"}, "shortest_distances_of_other_pairs_Å": {"K–Al": 3.69, "K–K": 3.94, "Al–Al": 3.94}, "lowest_mixture_of_other_formulas": [{"formula": "K2AlH5", "space_group": "P4/mmm", "share_of_atoms": 0.4, "formation_energy_eV_per_atom": -0.317, "structure_is_by_analogy": true}, {"formula": "K3Al2P3", "space_group": "P2_1/m", "share_of_atoms": 0.4, "formation_energy_eV_per_atom": -0.737, "structure_is_by_analogy": true}, {"formula": "AlP", "space_group": "F-43m", "share_of_atoms": 0.2, "formation_energy_eV_per_atom": -0.746, "structure_is_from": "the Materials Project"}], "energy_above_that_mixture_meV_per_atom": -58}, "notes_on_the_results": {"notes": ["Through its 3 P and 1 H, Al shares corners with 6 Al (Al–P–Al 111°). That count leaves out K.", "The relaxed crystal is itself among the listed phases, one built by analogy with a form of NaAlPH.", "No moments survive from a start with parallel spins.", "The band gap is indirect, from Γ to M. The least direct gap lies at M."]}, "run_times": {"relaxation_and_ground_state": ["The learned potential PET-MAD, first guess at the structure, which DFT may not use (8 atoms): 12 s on 4 vCPUs (AMD EPYC).", "r²SCAN single point, 2 runs (8 atoms): 7 s (72 k-points, spin-polarised) and 10 s (300 k-points) on 4 vCPUs (Intel Xeon).", "r²SCAN relaxation (8 atoms, 72 k-points, 5 steps): 6 s on 4 vCPUs (Intel Xeon).", "r²SCAN single point with band energies, 3 runs (8 atoms, 72 k-points): from 7 s (bands at 19 k-points) to 10 s (bands at 10 k-points) on 4 vCPUs (Intel Xeon), summing to 27 s.", "Together these used 4.1 vCPU-minutes."]}}